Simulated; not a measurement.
{"fragment": "CHCHC", "formula": "C3H2", "face": "HfN(100)", "about": "Part of a network of reactions for the thermal atomic layer deposition of HfN on itself. The slab was cut from the crystal at rev-vdW-DF2's lattice (a = 4.529 Å), and is 6.9 Å thick, with its lowest 50% of atoms held and Hf and N outermost. In rev-vdW-DF2 it had the lowest surface energy of 6 endings with the film's own formula, of 6 low-index faces that aren't polar, each in its smallest cell. In rev-vdW-DF2's tests of this slab with Cl, CO and an adatom, a finer k-mesh than the energies' moved an energy of adsorption by up to 0.02 eV (1.1%), a wider cell (where the site was the same) by 0.01 eV (0.6%), and more held layers by 0.07 eV (3.0%), where the percentages are of those energies' mean size. Its low work function can bring the program's warning of density in the vacuum, but 7.5 Å more vacuum moved the energies of NH₃, NH₂ and Br by at most 0.001 eV (0.1% of their binding). Vibrations are taken on a rigid slab, so by the reduced mass the stretch of a bond to one of its N, other than H's, can be a quarter or more too low.", "method": "Plane-wave PAW DFT. rev-vdW-DF2 made the structures and vibrations, from starts that learned potentials proposed, and r²SCAN+rVV10, optB88-vdW and RPBE are single points on those structures. optB88-vdW is close kin to rev-vdW-DF2, so their agreement shows little, and RPBE has no dispersion, so it binds large fragments too weakly. A star marks what is adsorbed. Each fragment is alone in its cell on a clean face, where a film that grows is crowded and rough. Energies are electronic, with no zero-point energy unless they say so. The slab is Hf40N40, with its lowest 40 atoms held, in a cell of 1.03 nm² by 22.5 Å, with a dipole correction. Its k-mesh is 2×2 shifted for structures and 3×3 for energies, which are extrapolated from a Gaussian smearing of 0.2 eV. Each energy had a search for lower electronic states. rev-vdW-DF2's also tested for a magnet, and the other methods have spin only where it found one. Free molecules and solids were relaxed in rev-vdW-DF2 too, in cells and meshes of their own, and each method has one cutoff for them and the slab. Atoms count as bonded within 1.22 times the sum of their covalent radii plus 0.1 Å, and hollows of different stacking aren't told apart. Wavenumbers are with the slab held still, so by the reduced mass the stretch of a bond to one of its atoms is too low, by up to about half where that atom is much the lighter.", "search": "The learned potential PET-MAD relaxed 112 starts, which were made by docking it at random sites. It then tried 64 changes to the lowest. Another learned potential relaxed 144 more starts. DFT relaxed 4 of the proposed structures.", "known_errors": ["Against 9 binding energies of H, O and small molecules on Ru, Rh and Ir, derived from measurements, the mean absolute error was 0.33 eV (29% of the mean size) in rev-vdW-DF2, 0.49 (43%) in r²SCAN+rVV10, 0.33 (29%) in optB88-vdW and 0.29 (25%) in RPBE. In rev-vdW-DF2, all of them were too strong. RPBE's error is mostly that of NH₃ and two alkanes, which it binds too weakly or not at all. In rev-vdW-DF2, 7 differences between them of over 0.2 eV (0.61 on average) were 25% off, and 100% had the right sign. So rev-vdW-DF2 missed our pass mark (0.2 eV and 25%, with differences under 50% off and 85% right in sign). Trends between faces are barely tested. No measured case had a halogen, a precursor or a large ligand, or was on Mo or a compound.", "A random 75 early fragments were searched again, about three times as hard and from another seed. In rev-vdW-DF2 that found a state over 0.1 eV lower (3% of a mean formation energy) in 6 of them, by at most 0.8 eV. The larger ones among them had had about 50 to 65 starts on PET-MAD, where later ones have 112."], "first_starts_that_became_something_else_on_PET-MAD": {"cyclo[CCHCH]*": 19}, "formation_energy_eV": {"reaction": "3 CH4(g) → CHCHC* + 5 H2(g)", "rev-vdW-DF2": 4.28, "r²SCAN+rVV10": 4.42, "optB88-vdW": 4.15, "RPBE": 5.18, "range": "1.03 eV, 23% of their mean size (0.27 eV without RPBE)", "signs": "agree"}, "in_rev-vdW-DF2": {"bonded": "C to 3 Hf and 1 N; C to 1 Hf", "bonds_to_the_slab_Å": {"C1–N(s)": [1.48], "C1–Hf(s)": [2.18, 2.57, 2.7], "C4–Hf(s)": [2.22]}, "own_bonds_Å": {"C1–C2": 1.45, "C2–H3": 1.1, "C2–C4": 1.38, "C4–H5": 1.1}, "bader_charge_e": -1.12, "bader_charges_e": {"C1": -0.46, "C2": -0.11, "H3": -0.0, "C4": -0.52, "H5": -0.02}, "work_function_eV": {"clean": 2.87, "with_it": 3.26}, "d_band_centre_of_the_bonded_atoms_when_clean_eV": 1.44, "largest_move_of_a_slab_atom_Å": 0.26, "wavenumbers_cm-1": "88 170 259 407 441 553 677 748 929 1051 1156 1265 1398 2956 2990", "poses_and_their_eV_above_it_on_the_structures_mesh": [["C to 3 Hf and 1 N; C to 1 Hf", 0.0], ["C to 3 Hf and 1 N; C to 1 Hf; C to 2 Hf", 0.01], ["C to 3 Hf and 1 N; C to 1 Hf (×2)", 0.01], ["C to 2 Hf (×2); C to 1 Hf", 0.4]], "structure_Å": "C1 0.00 0.00 1.18; C2 0.36 0.83 2.31; H3 0.08 0.41 3.29; C4 1.00 2.04 2.18; H5 1.21 2.57 3.13; Hf(s) -1.75 1.42 -0.06; Hf(s) -0.76 -1.63 -0.05; Hf(s) 2.31 -0.60 -0.08; N(s) 0.35 0.56 -0.14; Hf(s) 1.38 2.61 0.06"}, "run_times": ["a search for a fragment's poses with the learned potential PET-MAD (85 atoms): 597 s on 16 vCPUs (Intel Xeon).", "relaxations with a learned potential, and not DFT (85 atoms): 22 s on one shared H100.", "rev-vdW-DF2 relaxation of a slab, 5 runs (80 to 85 atoms): 41 to 285 s each on 16 vCPUs (AMD EPYC, Intel Xeon).", "rev-vdW-DF2 single point on a slab, with a search for lower electronic states, 4 runs (80 to 85 atoms): 29 to 688 s each on 16 vCPUs (AMD EPYC, Intel Xeon).", "r²SCAN+rVV10 single point on a slab, with a search for lower electronic states, 2 runs (80 to 85 atoms): 270 to 399 s each on 16 vCPUs (Intel Xeon).", "optB88-vdW single point on a slab, with a search for lower electronic states, 2 runs (80 to 85 atoms): 77 to 164 s each on 16 vCPUs (Intel Xeon).", "RPBE single point on a slab, with a search for lower electronic states, 2 runs (80 to 85 atoms): 51 to 93 s each on 16 vCPUs (AMD EPYC, Intel Xeon).", "rev-vdW-DF2 force constants of an adsorbate by finite differences in the DFT code (85 atoms): 569 s on 16 vCPUs (AMD EPYC)."]}